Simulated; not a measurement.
{"formula": "CaZn2(PO4)2", "space_group": "P-1", "property": "surface energy and band edges", "of": {"face": "(1 0 0)", "termination": "3 O, with ZnO at 0.25 Å beneath it as cut"}, "method": {"name": "r²SCAN on a slab, with HSE06 for the band edges that are marked so", "program": "dft", "known_error": "In our tests on ten faces, ionisation energies were on average 0.4 eV off in HSE06 and 0.8 in r²SCAN, and up to 1.1 and 1.7 too low (MgO), and seven faces' affinities 0.3 and 0.4 eV off on average, and up to 0.9 and 1.2; the surface energy is untested."}, "notes": ["The band edges are the crystal's own, and leave out the face's states in the gap.", "The cut breaks 8.7 Zn–O (1.93 to 2.00 Å) and 5.8 Ca–O (2.33 to 2.55 Å) bonds per nm², for the two new faces together.", "The slab is bare and stoichiometric. A learned potential (PET-OMat) chose its cut and starting positions, from which r²SCAN relaxed it, with its middle held. A reconstruction may have been missed.", "The remaining notes are on the crystal's structure and ground state.", "The gap in r²SCAN is typically 20 to 30% too narrow, by our tests."], "caution": "Some of these results are doubtful; see the notes after them.", "values": {"surface_energy_J_per_m2": 0.78, "ionisation_energy_eV": 8.0, "electron_affinity_eV": 3.38, "ionisation_energy_hse06_eV": 8.88, "electron_affinity_hse06_eV": 2.99, "gap_at_face_eV": 3.93, "filled_surface_states_above_valence_top_eV": 0.69, "tensile_surface_stress_averaged_over_directions_N_per_m": 0.1, "outer_atoms_move_out_from_slab_middle_A": {"O": {"least": -0.41, "greatest": 0.25}}}, "structure": {"cell": {"a": 4.963, "b": 8.411, "c": 8.955, "alpha": 113.74, "beta": 102.32, "gamma": 94.29}, "sites": [["Ca", "2i", 0.2236, 0.2319, 0.0552], ["Zn", "2i", 0.1631, 0.4213, 0.7156], ["Zn", "2i", 0.3795, 0.11, 0.4134], ["P", "2i", 0.1101, 0.7802, 0.6932], ["P", "2i", 0.3144, 0.7071, 0.1785], ["O", "2i", -0.0073, 0.6697, 0.1471], ["O", "2i", 0.0094, 0.3857, 0.293], ["O", "2i", 0.0405, 0.9395, 0.8299], ["O", "2i", 0.0588, 0.2259, 0.4792], ["O", "2i", 0.3793, 0.7539, 0.0425], ["O", "2i", 0.4243, 0.7876, 0.7025], ["O", "2i", 0.4352, 0.8674, 0.3556], ["O", "2i", 0.4365, 0.5495, 0.1948]], "relaxed_in": "r²SCAN", "starting_structure": "a calculated one from the Materials Project", "slab": {"atoms": 130, "thickness_A": 23.8, "surface_cell": {"a": 8.41, "b": 8.96, "gamma": 113.7}}}, "ground_state": {"method": "r²SCAN", "program": "dft", "energy_above_hull_meV_per_atom": 0, "magnetic_order": "none"}, "notes_on_the_results": {"notes": ["Relaxing moves O atoms by up to 1.7 Å, so the values are of a face that has rearranged, and may no longer end as it was cut."]}, "run_times": {"this_property": ["The learned potential PET-OMat, first guess at the structure, which DFT may not use (26 atoms): 12 s on 4 vCPUs (Intel Xeon).", "The learned potential PET-OMat, screening and relaxations of candidate slabs, 4 runs: from 2.2 min (at most 128 atoms, 1 face) to 12 min (at most 128 atoms, 14 faces) on 16 vCPUs, summing to 29 min.", "r²SCAN relaxation in a fixed cell, 6 runs (cell with vacuum): from 30 s (52 atoms, 8 k-points, 6 steps) to 99 s (130 atoms, 4 k-points, 7 steps) on 16 vCPUs, summing to 5.8 min.", "r²SCAN single point, 12 runs: from 11 s (26 atoms, 54 k-points) to 74 s (130 atoms, 9 k-points, cell with vacuum) on 16 vCPUs, summing to 5.6 min.", "r²SCAN single point with band energies, 3 runs (cell with vacuum): from 75 s (78 atoms, 15 k-points, bands at 29 k-points) to 2.4 min (130 atoms, 9 k-points, bands at 20 k-points) on 16 vCPUs (AMD EPYC), summing to 5.0 min.", "r²SCAN single point with band energies, 2 runs (26 atoms, bands at 1 k-point): 14 s (16 k-points) and 24 s (32 k-points) on 4 vCPUs (AMD EPYC).", "HSE06 single point with band energies (26 atoms, 16 k-points, bands at 1 k-point): 22 s on 16 vCPUs (AMD EPYC).", "HSE06 single point, 3 runs (cell with vacuum): from 13 min (52 atoms, 6 k-points) to 94 min (78 atoms, 4 k-points) on 16 vCPUs (AMD EPYC), summing to 2.2 h.", "Together these used 47 vCPU-hours.", "These runs were for 3 cuts of its faces together."]}}